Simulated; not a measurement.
{"material": "amorphous SiO₂/largely crystalline HfO₂ with an oxide layer of 50% Mo and 50% Zr", "family": "dipole layers between amorphous silica and largely crystalline hafnia", "design": {"dopant": "Zr", "codopant": "Mo", "share": 50}, "added_cations_1e14_per_cm2": {"Mo": 3.63, "Zr": 3.63}, "method": "Learned potentials made this structure. NEP89 quenched the two films, and PET-MAD relaxed them, and then, with every mass set to 25 u, melted the middle of the stack at 5000 K, held it at 3200 K for 4.5 ps, cooled it to 1400 K in 9 ps and then to 100 K, and relaxed it. r²SCAN at 500 eV (PAW, Γ point, dipole correction) then relaxed it for up to 12 steps, towards 0.12 eV/Å. Atoms tagged 0 stayed where the potentials put them, and those tagged 2 moved as one body. The undoped stacks' and crystalline oxides' values were calculated beforehand in the DFT code, with the same PAW files. A threshold shift is the vacuum step of a blank, which is the same stack with a layer of HfO₂, less this stack's.", "check_against_measurements": "This method missed its check: for six elements, differences between mean shifts were 0.32 V off, where 0.25 was allowed and predicting no change gives 0.44. That supports a large change's direction, and not its size. The other quantities are unchecked. No measured shift was compared for Mo. No measured shift was compared for Zr.", "limits": "There is no silicon channel, gate metal or fixed charge, and the layer was put at the interface by hand. The potentials have no explicit long-range electrostatics. PET-MAD's energies favour large dipoles more than r²SCAN's do, so it probably exaggerates differences between layers. The slab's free faces can set its gap. The melt's height is fixed by an assumed volume for each oxide, which the added thickness mostly repeats.", "note": "This is one small glass. Its step scatters from glass to glass by 0.6 to 1.2 V, depending on the layer, so only the mean of many is a prediction. A state's shares are as the DFT code divides it among the atoms, and another division would give other shares.", "zero_of_the_shifts": "The blank only adds HfO₂ to HfO₂, which should shift nothing, yet its vacuum step lies 0.26 ± 0.05 V from that of the stack with no layer, for an unknown cause. So the zero of these shifts is unsure by about that much, and those from the blank were mostly more negative than the measured ones. This layer's mean shift is negative from the blank and positive from the stack with no layer, so the calculation doesn't show which way it moves a threshold.", "threshold_shift_of_all_cells_V": {"mean": -0.153, "standard_error": 0.071, "cells": 123, "mean_from_the_stack_with_no_layer": 0.115}, "r2SCAN": {"vacuum_step_hafnia_less_silica_eV": -0.822, "slab_gap_eV": 2.914, "highest_filled_state_shares": {"O": 0.95, "Si": 0.0, "Hf": 0.05, "Zr": 0.0, "Mo": 0.0}, "lowest_empty_state_shares": {"O": 0.37, "Si": 0.0, "Hf": 0.05, "Zr": 0.05, "Mo": 0.53}, "threshold_shift_V": -0.468, "largest_force_left_eV_per_angstrom": 0.103, "dopants": {"Mo": {"effective_coordination_number": 3.92, "oxygen_bond_angstrom": 1.768, "share_of_its_oxygens_on_Si": 0.0, "share_of_its_oxygens_on_Hf": 0.44}, "Zr": {"effective_coordination_number": 4.48, "oxygen_bond_angstrom": 2.027, "share_of_its_oxygens_on_Si": 0.38, "share_of_its_oxygens_on_Hf": 0.19}}, "Si_O_Si_bridges": 45, "oxygens_on_one_Si": 6, "O_O_bonds": 0}, "structure_from_the_learned_potentials": {"cell_angstrom": [10.5, 10.5, 30.0], "elements": "O O O Si O Si Si Si Si O O O Si O O Si O O Si O Si O O Si O Si O Si O Si O O O O O Si O O Si O Si O O O O O O Si O O O O O O O Si O Si Si Si Si O Si O O O O O Si O O O O Hf O Hf Hf O O O O O O O O O Hf Hf O O O Hf O Hf O O O O Hf O Hf O O O Hf O Hf Hf O O O O Hf Hf Hf O Hf Hf O Hf O O O Hf Hf Hf O O O Hf O Hf O O O O O O O O Hf O O O O O Zr Zr O O O O O O O Mo O Mo O O O Zr O Mo O O O Zr O Mo O O", "tags": "1010011110010111110000110000100011111101010100100001000111101011010101002212212212222111212111222221221121112122122111121111221212211121211112221111111111111111111111111111", "positions_angstrom": [[3.083, 5.148, 10.116], [8.64, 5.703, 7.583], [2.082, 9.767, 9.234], [5.654, 4.928, 6.773], [6.681, 10.021, 8.882], [5.982, 0.953, 9.138], [0.71, 4.337, 11.916], [1.536, 7.253, 12.456], [1.713, 4.858, 9.278], [6.353, 4.644, 8.22], [8.553, 8.902, 7.465], [1.162, 2.857, 12.332], [1.719, 0.686, 8.564], [8.373, 1.37, 11.926], [8.095, 6.402, 11.763], [9.217, 0.027, 11.523], [4.648, 0.708, 10.038], [0.284, 0.389, 11.817], [2.967, 1.622, 5.995], [2.766, 3.223, 5.684], [8.082, 9.222, 8.962], [2.188, 3.916, 8.053], [7.742, 7.712, 9.502], [1.412, 1.508, 11.457], [8.873, 7.211, 5.436], [7.969, 4.474, 8.43], [9.904, 9.843, 5.424], [2.728, 4.519, 6.637], [1.72, 5.546, 12.421], [0.227, 0.651, 5.965], [0.451, 7.987, 6.805], [4.494, 1.259, 5.501], [7.174, 3.737, 12.054], [9.072, 10.061, 9.948], [8.43, 4.546, 9.96], [2.661, 8.292, 9.514], [1.417, 1.662, 9.832], [6.343, 8.311, 11.563], [8.563, 2.838, 6.042], [2.92, 1.225, 11.938], [8.208, 5.837, 6.012], [6.864, 2.024, 9.984], [2.876, 1.287, 7.589], [1.662, 4.752, 17.591], [8.455, 3.114, 7.656], [5.592, 3.574, 5.908], [1.738, 3.424, 15.387], [9.53, 8.482, 6.251], [0.432, 0.506, 7.58], [6.58, 5.996, 5.965], [1.726, 0.815, 5.303], [1.844, 7.728, 10.866], [4.114, 5.325, 6.899], [0.811, 6.047, 8.592], [7.326, 1.817, 5.626], [6.989, 7.071, 10.758], [4.423, 9.778, 12.318], [4.409, 0.749, 11.653], [4.737, 8.407, 11.568], [1.43, 6.865, 7.34], [7.02, 2.178, 11.593], [1.761, 5.754, 6.188], [8.335, 4.782, 11.562], [0.653, 4.265, 10.31], [8.563, 4.352, 5.356], [2.348, 7.981, 13.64], [5.712, 1.647, 7.74], [4.196, 8.357, 10.037], [5.797, 2.002, 6.169], [8.572, 9.359, 12.406], [2.737, 7.598, 7.97], [9.898, 2.016, 5.661], [8.213, 3.048, 22.884], [9.687, 10.048, 24.268], [1.699, 8.361, 21.062], [9.688, 3.048, 24.269], [1.849, 8.297, 23.165], [9.556, 4.836, 20.723], [0.483, 4.796, 24.636], [2.962, 6.547, 22.881], [5.753, 1.482, 16.888], [5.684, 6.549, 22.687], [8.542, 1.299, 24.697], [3.29, 4.798, 24.695], [8.211, 6.551, 22.885], [5.624, 1.653, 12.261], [5.795, 3.127, 20.429], [2.704, 1.192, 19.335], [0.482, 8.298, 24.639], [6.6, 9.335, 18.354], [5.682, 10.048, 22.688], [5.989, 9.847, 20.165], [9.965, 6.291, 18.592], [0.185, 6.625, 20.53], [0.436, 3.047, 22.681], [5.731, 1.297, 24.644], [2.965, 3.048, 22.88], [8.542, 8.3, 24.697], [4.436, 3.046, 24.271], [6.881, 8.325, 21.112], [7.1, 1.299, 23.172], [3.289, 1.298, 24.694], [4.615, 7.946, 19.89], [10.324, 6.313, 15.66], [7.101, 4.799, 23.171], [4.5, 5.138, 20.114], [2.769, 4.519, 19.374], [8.226, 4.878, 19.107], [0.433, 10.046, 22.682], [3.932, 2.757, 19.71], [0.434, 6.548, 22.682], [8.543, 4.8, 24.696], [1.024, 6.644, 17.35], [7.098, 8.299, 23.174], [1.852, 4.796, 23.165], [9.553, 1.246, 20.498], [0.504, 3.044, 17.115], [0.098, 10.061, 20.651], [6.954, 4.811, 21.046], [4.433, 10.047, 24.272], [8.027, 5.688, 14.105], [1.417, 2.782, 19.006], [1.629, 4.62, 20.972], [5.852, 6.572, 20.59], [1.85, 1.298, 23.165], [9.687, 6.548, 24.268], [4.037, 10.289, 19.724], [5.731, 4.797, 24.641], [4.098, 4.527, 13.551], [4.434, 6.546, 24.271], [5.686, 3.047, 22.687], [2.817, 8.51, 19.366], [1.605, 1.302, 21.075], [6.488, 1.24, 20.836], [3.289, 8.298, 24.693], [7.004, 6.566, 18.952], [0.482, 1.299, 24.636], [2.585, 8.034, 17.337], [2.637, 6.085, 15.478], [9.623, 3.479, 18.498], [0.015, 2.973, 20.535], [2.961, 10.048, 22.881], [8.211, 10.049, 22.884], [5.73, 8.298, 24.646], [1.416, 10.064, 19.072], [10.465, 8.617, 17.194], [8.828, 7.936, 13.71], [3.412, 8.156, 15.415], [10.487, 1.102, 16.779], [9.805, 9.593, 14.677], [9.508, 3.663, 15.711], [9.685, 4.506, 12.387], [4.047, 2.239, 14.797], [2.925, 1.33, 17.293], [6.89, 3.457, 18.899], [0.272, 9.95, 16.098], [5.898, 5.884, 10.627], [3.252, 4.378, 15.216], [7.978, 7.857, 15.578], [4.5, 9.918, 15.419], [5.112, 7.421, 16.217], [4.281, 5.286, 11.68], [7.76, 5.439, 16.963], [8.845, 5.3, 15.581], [10.481, 7.388, 12.844], [4.233, 7.091, 12.357], [9.676, 8.321, 20.512], [6.768, 7.72, 17.177], [1.944, 6.592, 19.305], [4.316, 1.102, 16.089], [1.915, 9.838, 15.553], [4.249, 4.211, 16.591]]}, "structure_after_r2SCAN": {"cell_angstrom": [10.5, 10.5, 30.0], "elements": "O O O Si O Si Si Si Si O O O Si O O Si O O Si O Si O O Si O Si O Si O Si O O O O O Si O O Si O Si O O O O O O Si O O O O O O O Si O Si Si Si Si O Si O O O O O Si O O O O Hf O Hf Hf O O O O O O O O O Hf Hf O O O Hf O Hf O O O O Hf O Hf O O O Hf O Hf Hf O O O O Hf Hf Hf O Hf Hf O Hf O O O Hf Hf Hf O O O Hf O Hf O O O O O O O O Hf O O O O O Zr Zr O O O O O O O Mo O Mo O O O Zr O Mo O O O Zr O Mo O O", "tags": "1010011110010111110000110000100011111101010100100001000111101011010101002212212212222111212111222221221121112122122111121111221212211121211112221111111111111111111111111111", "positions_angstrom": [[3.073, 5.168, 10.082], [8.64, 5.703, 7.583], [2.1, 9.767, 9.233], [5.654, 4.928, 6.773], [6.681, 10.021, 8.882], [5.97, 0.942, 9.134], [0.687, 4.281, 11.868], [1.461, 7.171, 12.36], [1.703, 4.855, 9.267], [6.353, 4.644, 8.22], [8.553, 8.902, 7.465], [1.13, 2.808, 12.3], [1.719, 0.686, 8.564], [8.402, 1.361, 11.897], [8.06, 6.38, 11.732], [9.225, 0.001, 11.5], [4.639, 0.68, 10.031], [0.296, 0.33, 11.803], [2.967, 1.622, 5.995], [2.766, 3.223, 5.684], [8.082, 9.222, 8.962], [2.188, 3.916, 8.053], [7.744, 7.713, 9.495], [1.41, 1.458, 11.447], [8.873, 7.211, 5.436], [7.969, 4.474, 8.43], [9.904, 9.843, 5.424], [2.728, 4.519, 6.637], [1.705, 5.48, 12.359], [0.227, 0.651, 5.965], [0.451, 7.987, 6.805], [4.494, 1.259, 5.501], [7.142, 3.695, 12.022], [9.091, 10.06, 9.917], [8.417, 4.536, 9.96], [2.658, 8.281, 9.504], [1.408, 1.652, 9.828], [6.334, 8.285, 11.559], [8.563, 2.838, 6.042], [2.922, 1.194, 11.916], [8.208, 5.837, 6.012], [6.855, 2.011, 9.973], [2.876, 1.287, 7.589], [1.598, 4.46, 17.344], [8.455, 3.114, 7.656], [5.592, 3.574, 5.908], [1.705, 3.158, 15.148], [9.53, 8.482, 6.251], [0.432, 0.506, 7.58], [6.58, 5.996, 5.965], [1.726, 0.815, 5.303], [1.811, 7.672, 10.802], [4.114, 5.325, 6.899], [0.811, 6.047, 8.592], [7.326, 1.817, 5.626], [6.964, 7.059, 10.722], [4.401, 9.737, 12.322], [4.41, 0.704, 11.649], [4.726, 8.356, 11.6], [1.43, 6.865, 7.34], [7.026, 2.132, 11.579], [1.761, 5.754, 6.188], [8.297, 4.756, 11.564], [0.637, 4.222, 10.265], [8.563, 4.352, 5.356], [2.257, 7.89, 13.542], [5.712, 1.647, 7.74], [4.178, 8.306, 10.072], [5.797, 2.002, 6.169], [8.549, 9.328, 12.343], [2.737, 7.598, 7.97], [9.898, 2.016, 5.661], [8.157, 2.724, 22.65], [9.631, 9.723, 24.034], [1.653, 8.055, 20.831], [9.633, 2.723, 24.035], [1.794, 7.972, 22.931], [9.505, 4.514, 20.501], [0.427, 4.471, 24.402], [2.907, 6.222, 22.647], [5.767, 1.288, 16.63], [5.628, 6.224, 22.453], [8.486, 0.974, 24.463], [3.235, 4.473, 24.461], [8.155, 6.226, 22.651], [5.656, 1.565, 12.249], [5.741, 2.816, 20.199], [2.659, 0.89, 19.107], [0.426, 7.973, 24.405], [6.574, 9.059, 18.17], [5.627, 9.723, 22.454], [5.93, 9.534, 19.974], [9.927, 5.966, 18.372], [0.146, 6.303, 20.303], [0.38, 2.722, 22.447], [5.675, 0.972, 24.41], [2.909, 2.723, 22.646], [8.486, 7.975, 24.463], [4.381, 2.722, 24.037], [6.839, 8.001, 20.884], [7.044, 0.974, 22.938], [3.234, 0.974, 24.46], [4.571, 7.656, 19.702], [10.26, 6.05, 15.441], [7.046, 4.474, 22.937], [4.456, 4.838, 19.841], [2.726, 4.208, 19.129], [8.171, 4.557, 18.886], [0.378, 9.722, 22.448], [3.872, 2.449, 19.513], [0.378, 6.223, 22.448], [8.487, 4.476, 24.462], [0.972, 6.354, 17.134], [7.042, 7.974, 22.94], [1.796, 4.471, 22.931], [9.521, 0.928, 20.256], [0.441, 2.765, 16.891], [0.065, 9.744, 20.412], [6.903, 4.493, 20.81], [4.378, 9.722, 24.038], [7.883, 5.451, 13.956], [1.368, 2.481, 18.769], [1.59, 4.303, 20.734], [5.8, 6.259, 20.366], [1.795, 0.973, 22.931], [9.631, 6.223, 24.034], [3.998, 9.989, 19.46], [5.676, 4.472, 24.407], [4.106, 4.323, 13.404], [4.379, 6.222, 24.037], [5.63, 2.722, 22.453], [2.78, 8.208, 19.153], [1.56, 0.985, 20.84], [6.43, 0.931, 20.618], [3.233, 7.973, 24.459], [6.969, 6.262, 18.744], [0.426, 0.974, 24.402], [2.578, 7.711, 17.145], [2.606, 5.835, 15.261], [9.572, 3.175, 18.267], [-0.024, 2.658, 20.313], [2.906, 9.723, 22.647], [8.155, 9.724, 22.65], [5.674, 7.973, 24.412], [1.382, 9.762, 18.823], [10.442, 8.297, 17.031], [8.75, 7.814, 13.569], [3.413, 7.914, 15.263], [10.427, 0.822, 16.658], [9.835, 9.375, 14.542], [9.463, 3.364, 15.46], [9.668, 4.461, 12.351], [4.013, 1.993, 14.575], [2.924, 1.111, 17.078], [6.84, 3.128, 18.667], [0.261, 9.68, 15.994], [5.873, 5.882, 10.577], [3.204, 4.124, 15.042], [7.926, 7.698, 15.404], [4.505, 9.662, 15.306], [5.098, 7.123, 16.035], [4.27, 5.261, 11.642], [7.758, 5.177, 16.757], [8.802, 5.005, 15.352], [10.4, 7.268, 12.683], [4.276, 7.042, 12.432], [9.648, 8.006, 20.263], [6.751, 7.449, 17.004], [1.892, 6.287, 19.082], [4.312, 0.88, 15.883], [1.915, 9.598, 15.495], [4.164, 3.925, 16.442]]}, "run_times": ["melt and quench of 2 cells with the learned potential PET-MAD, 64 runs (172 atoms): 2,144 to 6,633 s each on 4 vCPUs (AMD EPYC, Intel Xeon).", "r²SCAN relaxation, 127 runs (172 atoms): 118 to 975 s each on 16 vCPUs (AMD EPYC, Intel Xeon).", "HSE06 single point, 4 runs (172 atoms): 532 to 841 s each on 16 vCPUs (AMD EPYC)."]}